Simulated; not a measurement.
{"material": "P2₁/c HfO₂(11-1) on Fm-3m TiN(100)", "what": "A dielectric film's permittivity, and the inverse capacitance of its ideal interface, calculated in r²SCAN+rVV10", "check_against_measurements": "The interface capacitance from this method failed its check against measurements, so it is only an ideal, abrupt interface's and shouldn't be taken for a real device's. On six measured capacitors it did worse than guessing, being about 60 m²/F too low for two of amorphous Al₂O₃, for which sapphire stood in, and from 7 too low to 9 too high for the others. The permittivities were far better than guessing, but also missed the bars that were set beforehand: the static one through a few crystals with soft modes, and the electronic one narrowly.", "cell": {"method": "Both lattices are from r²SCAN+rVV10 in VASP, and the electrode is strained to fit the film. This is the pair's smallest fit, whose faces needn't be those that would grow. The learned potential PET-MAD, with D3's dispersion, relaxed 32 placings and chose the endings and how the two lie. r²SCAN+rVV10 in our DFT code then relaxed the stack to 0.01 eV/Å, within any symmetry that it nearly had, and with the electrode's last 3 Å held where that potential left it. The DFT runs have no spin. It wasn't searched for unstable modes, and nothing tests whether the two would react.", "film": {"bulk_lattice_lengths_A": [5.093, 5.17, 5.267], "atoms": 168, "thickness_between_outer_atoms_A": 21.2, "plane_at_the_interface_before_relaxing": "4 O"}, "electrode": {"bulk_lattice_lengths_A": [4.233, 4.233, 4.233], "atoms": 100, "thickness_between_outer_atoms_A": 8.8, "plane_at_the_interface_before_relaxing": "10 Ti and 10 N", "strain_in_the_plane": "+0.4% and −3.1%"}, "shortest_distance_across": "1.95 Å, from the electrode's Ti to the film's O"}, "definitions": "The permittivity is along the film's normal. For a film of thickness t, 1/C per area is t/(ε ε₀) plus this one interface's inverse capacitance, and a capacitor's other interface adds its own. t counts from where the film would begin if all its atoms had the density of its middle, and each Å by which that plane is moved into the film adds 11.29/ε m²/F. A negative value only means that the film acts thinner than t. The added oxide thickness is the same quantity in Å of SiO₂. The electrode's imperfect screening is included. A small part of that, the Fermi level's rise within its bands, was worked out from its levels outside the program. Here t counts from 1.16 Å above the electrode's highest atom. Our DFT code's own output counts t from the input's dielectric_boundary, midway between the two sides, and lacks that small part, so it prints another value.", "with_relaxed_ions": {"method": "r²SCAN+rVV10, on 4×2 k-points with 0.15 eV of Gaussian smearing. A charged sheet over the film draws in 3×10¹² electrons per cm², and the values come from a straight line through the potential's change in the film. The ions relax in its field, at 0 K, with the film free along its normal and in shear but clamped in its plane. Constant forces cancel those that the first relaxation left.", "program": "Our DFT code (PAW, 500 eV)", "known_error": "The permittivity was a median of 4% from measurements at room temperature, on 39 crystals, but four of the five measured above 30 came out 18 to 110% too high. The inverse capacitance failed its check, and in trials on about 40 stacks a thicker film, a tighter relaxation or an electrode's finer k-mesh moved it by up to 0.8 m²/F, but for one that then fell into another structure.", "warnings": ["Some of these results are doubtful; see the notes after them."], "errors_from_the_lines_bend_and_any_leak_alone": {"permittivity": 0.2, "inverse_capacitance_m2_per_F": 0.1}, "static_permittivity": 17.0, "inverse_interface_capacitance_m2_per_F": -3.0, "added_oxide_thickness_A": -1.0, "notes_on_the_results": {"warnings": ["The gate stack's results may be inaccurate because the permittivity varies by 1.3% near the middle of the film. Use a thicker film of one material."]}}, "with_frozen_ions": {"method": "r²SCAN+rVV10, on 4×2 k-points with 0.15 eV of Gaussian smearing. A charged sheet over the film draws in 3×10¹² electrons per cm², and the values come from a straight line through the potential's change in the film. The ions are frozen.", "program": "Our DFT code (PAW, 500 eV)", "known_error": "The permittivity was 5% too high on average, against 36 measured crystals. This inverse capacitance wasn't compared with measurements. A k-mesh twice as fine moved it by up to 0.3 m²/F on ten electrodes. VASP repeated it within 0.5 on five of the six stacks that had a value in both codes.", "errors_from_the_lines_bend_and_any_leak_alone": {"permittivity": 0.005, "inverse_capacitance_m2_per_F": 0.03}, "electronic_permittivity": 4.52, "inverse_interface_capacitance_m2_per_F": 0.1, "added_oxide_thickness_A": 0.1}, "bulk_crystal": {"method": "The dielectric response of the film's bulk crystal in r²SCAN+rVV10, along the film's normal, at 0 K and in a fixed cell", "program": "our DFT code", "known_error": "Against measurements, the electronic value was 5% too high on average (41 crystals). The static one was a median of 5% off (43), but up to 60% too high where a mode is soft, and over three times too high in rutile.", "pressure_at_this_lattice_GPa": 0.5, "static_permittivity": 16.7, "electronic_permittivity": 4.52}, "structure": {"about": "As relaxed above. The first 168 atoms are the film's.", "cell_in_the_plane_A": [[6.701, 0.0], [-0.268, 13.012]], "symbols": "O O O Hf O Hf Hf O Hf O O O O O O Hf O Hf Hf O Hf O O O O O O Hf O Hf Hf O Hf O O O O O O Hf O Hf Hf O Hf O O O O O O Hf O Hf Hf O Hf O O O O O O Hf O Hf Hf O Hf O O O O O O Hf O Hf Hf O Hf O O O O O O Hf O Hf Hf O Hf O O O O O O Hf O Hf Hf O Hf O O O O O O Hf O Hf Hf O Hf O O O O O O Hf O Hf Hf O Hf O O O O O O Hf O Hf Hf O Hf O O O O O O Hf O Hf Hf O Hf O O O O O O Hf O Hf Hf O Hf O O O Ti N Ti N Ti N Ti N Ti N Ti N Ti N Ti N Ti N Ti N Ti N Ti N Ti N Ti N Ti N Ti N Ti N Ti N Ti N Ti N Ti N Ti N Ti N Ti N Ti N Ti N Ti N Ti N Ti N Ti N Ti N Ti N Ti N Ti N Ti N Ti N Ti N Ti N Ti N Ti N Ti N Ti N Ti N Ti N Ti N Ti N Ti N Ti N Ti N Ti N", "positions_A": "0.85 4.51 37.63; 4.60 3.65 37.19; 6.07 0.31 37.08; 2.61 4.60 36.74; 2.45 2.49 36.73; 4.44 1.71 36.47; 1.15 1.00 36.18; 3.08 0.13 36.45; 6.20 4.58 36.20; 6.39 2.44 35.69; 4.20 5.53 35.48; 1.43 4.68 35.14; 4.19 2.01 34.51; 1.43 1.29 34.13; 5.94 4.37 33.90; 6.15 2.21 33.59; 5.96 0.17 33.46; 4.43 5.74 33.36; 1.18 5.11 33.16; 3.13 4.21 33.01; 2.92 2.19 32.89; 3.17 0.02 32.59; 0.96 3.09 32.38; 4.85 2.31 32.02; 4.21 6.20 31.35; 1.43 5.38 30.97; 2.69 1.97 30.76; 6.15 6.29 30.45; 5.95 4.26 30.34; 1.19 3.38 30.19; 4.66 2.71 30.02; 6.60 1.83 29.88; 2.93 6.31 29.77; 3.17 4.12 29.46; 4.43 0.71 29.24; 4.86 6.40 28.87; 0.99 3.81 28.21; 4.91 2.99 27.83; 2.69 6.09 27.62; 2.94 3.90 27.32; 2.73 1.88 27.19; 4.68 0.99 27.05; 1.44 0.32 26.87; -0.10 5.95 26.73; 6.41 3.92 26.63; -0.05 1.73 26.30; 4.43 4.83 26.11; 1.64 4.02 25.74; 4.48 1.40 25.05; 1.69 0.60 24.67; 6.17 3.70 24.49; 6.42 1.52 24.16; 2.73 6.00 24.06; 4.68 5.11 23.95; 1.45 4.44 23.76; 3.39 3.55 23.62; 3.19 1.52 23.46; -0.04 5.86 23.20; 1.22 2.44 22.96; 5.12 1.65 22.58; 4.50 5.50 21.96; 1.68 4.72 21.57; 2.96 1.28 21.31; 6.42 5.62 21.08; 6.22 3.61 20.87; 1.45 2.71 20.77; 4.94 2.03 20.57; 0.16 1.14 20.52; 3.18 5.65 20.42; 3.45 3.45 20.07; 4.70 0.02 19.69; 5.13 5.87 19.50; 1.25 3.03 18.80; 5.18 2.24 18.42; 2.95 5.39 18.37; 3.20 3.20 17.94; 3.08 1.21 17.32; 5.01 0.36 17.51; 4.86 6.12 17.54; 0.09 5.34 17.31; 0.00 3.28 17.11; 0.29 1.18 16.84; 4.73 4.14 16.90; 1.94 3.75 16.51; 4.07 11.01 37.62; 1.11 10.16 37.19; 2.58 6.82 37.07; 5.82 11.10 36.74; 5.67 8.99 36.72; 0.96 8.22 36.46; 4.36 7.51 36.18; 6.29 6.63 36.45; 2.71 11.09 36.20; 2.91 8.95 35.68; 0.71 12.04 35.48; 4.64 11.19 35.13; 0.71 8.52 34.51; 4.65 7.79 34.13; 2.45 10.88 33.90; 2.66 8.71 33.58; 2.48 6.67 33.46; 0.94 12.25 33.35; 4.40 11.62 33.15; 6.35 10.72 33.01; 6.14 8.70 32.88; 6.39 6.53 32.59; 4.17 9.59 32.37; 1.37 8.81 32.01; 0.73 12.70 31.34; 4.64 11.89 30.97; 5.90 8.48 30.75; 2.66 12.80 30.45; 2.47 10.77 30.33; 4.41 9.89 30.17; 1.17 9.22 30.01; 3.12 8.34 29.87; 6.14 12.81 29.76; 6.38 10.63 29.44; 0.94 7.22 29.24; 1.38 12.91 28.86; 4.20 10.32 28.19; 1.42 9.51 27.82; 5.90 12.60 27.61; 6.14 10.42 27.29; 5.95 8.39 27.21; 1.19 7.50 27.06; 4.66 6.84 26.89; 3.12 12.45 26.73; 2.91 10.43 26.60; 3.16 8.25 26.31; 0.94 11.33 26.08; 4.86 10.53 25.70; 0.99 7.95 25.08; 4.90 7.12 24.70; 2.68 10.22 24.46; 2.93 8.03 24.17; 5.95 12.51 24.01; 1.19 11.62 23.85; 4.65 10.96 23.71; -0.11 10.07 23.56; 6.40 8.05 23.49; 3.15 12.36 23.12; 4.42 8.96 22.96; 1.63 8.13 22.60; 0.99 12.00 21.85; 4.90 11.25 21.50; 6.17 7.83 21.35; 2.91 12.15 20.94; 2.71 10.12 20.88; 4.67 9.23 20.79; 1.43 8.57 20.61; 3.35 7.67 20.54; 6.41 12.15 20.24; -0.07 9.96 19.97; 1.19 6.54 19.82; 1.63 12.33 19.33; 4.43 9.57 18.81; 1.68 8.73 18.45; 6.17 11.92 18.06; 6.38 9.70 17.83; 6.28 7.70 17.51; 1.48 6.74 17.73; 1.42 12.63 17.26; 3.40 11.80 17.28; 3.15 9.70 17.23; 3.28 7.35 16.82; 1.27 10.56 16.72; 4.96 9.71 16.40; 0.48 8.04 6.20; 2.47 8.69 6.00; 2.47 8.69 8.21; 0.48 8.04 8.20; 0.48 8.03 10.32; 2.47 8.69 10.32; 2.49 8.70 12.46; 0.49 8.03 12.42; 0.47 8.04 14.41; 2.48 8.75 14.66; 1.76 10.64 6.20; 3.76 11.29 6.00; 3.76 11.29 8.21; 1.76 10.64 8.20; 1.77 10.65 10.29; 3.76 11.30 10.31; 3.75 11.27 12.41; 1.76 10.64 12.42; 1.72 10.64 14.49; 3.75 11.29 14.48; 4.47 9.34 6.20; 6.47 9.99 6.00; 6.46 9.99 8.21; 4.47 9.34 8.20; 4.47 9.34 10.29; 6.47 9.99 10.29; 6.48 9.99 12.38; 4.48 9.34 12.39; 4.54 9.35 14.47; -0.20 9.99 14.41; 0.61 1.53 6.20; 2.61 2.19 6.00; 2.61 2.19 8.21; 0.61 1.53 8.20; 0.60 1.54 10.33; 2.60 2.19 10.32; 2.57 2.19 12.44; 0.60 1.53 12.47; 0.59 1.47 14.57; 2.61 2.16 14.50; 3.32 0.23 6.20; 5.31 0.89 6.00; 5.31 0.88 8.21; 3.32 0.23 8.20; 3.31 0.24 10.30; 5.31 0.89 10.35; 5.32 0.89 12.50; 3.32 0.24 12.44; 3.33 0.23 14.45; 5.23 0.84 14.81; 5.76 11.94 6.20; 1.05 12.60 6.00; 1.05 12.59 8.21; 5.76 11.94 8.20; 5.76 11.96 10.32; 1.05 12.60 10.33; 1.05 12.60 12.49; 5.75 11.95 12.42; 5.73 11.90 14.42; 1.08 12.58 14.79; 1.90 4.14 6.20; 3.89 4.79 6.00; 3.89 4.79 8.21; 1.90 4.14 8.20; 1.89 4.14 10.31; 3.89 4.79 10.32; 3.88 4.81 12.45; 1.90 4.14 12.45; 1.93 4.14 14.59; 3.88 4.81 14.52; 4.60 2.84 6.20; 6.60 3.49 6.00; 6.60 3.49 8.21; 4.60 2.83 8.20; 4.61 2.84 10.33; 6.60 3.49 10.35; 6.61 3.47 12.52; 4.59 2.84 12.45; 4.55 2.86 14.48; 6.57 3.45 14.79; 3.18 6.74 6.20; 5.18 7.39 6.00; 5.18 7.39 8.21; 3.18 6.74 8.20; 3.19 6.74 10.30; 5.18 7.39 10.32; 5.17 7.38 12.44; 3.18 6.75 12.45; 3.20 6.80 14.57; 5.21 7.38 14.59; 5.89 5.44 6.20; 1.19 6.09 6.00; 1.18 6.09 8.21; 5.89 5.44 8.20; 5.89 5.43 10.33; 1.19 6.08 10.33; 1.21 6.08 12.47; 5.90 5.43 12.44; 5.92 5.44 14.46; 1.21 6.11 14.68"}, "run_times": ["structure search with the learned potential PET-MAD and D3 (268 atoms): 528 s on 16 vCPUs (AMD EPYC).", "r²SCAN+rVV10 relaxation of the stack in our DFT code (268 atoms): 1,055 s on 32 vCPUs (AMD EPYC).", "r²SCAN+rVV10 gating of the stack with frozen ions in our DFT code (268 atoms): 1,159 s on 60 vCPUs (Intel Xeon).", "r²SCAN+rVV10 gating of the stack with relaxed ions in our DFT code (268 atoms): 4,162 s on 60 vCPUs (AMD EPYC).", "r²SCAN+rVV10 dielectric response of the bulk crystal in our DFT code (12 atoms): 84 s on 16 vCPUs (AMD EPYC)."]}